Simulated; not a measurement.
{"formula": "LaMg2Zn", "space_group": "Cmcm", "property": "optical response and colour of a metal", "method": {"name": "r²SCAN", "program": "dft", "known_error": "In our tests on 21 metals, its reflectance near 633 nm missed the measured one by 4 percentage points in the median, but by 19 to 28 in copper, TiN and AuAl₂, and in an earlier test by 38 in VN."}, "notes": ["The spectrum is that of independent particles, without local fields or spin–orbit coupling. The free electrons' damping isn't calculated, but taken as 0.1 eV. The transitions between bands are smeared by 0.1 eV, and their lifetimes, which would smooth peaks and dips, are left out.", "A reflectance is a flat surface's at normal incidence, and the colour is that of its mirror reflection in daylight. They and ε are means over polarisations. The film is free-standing and has that mean ε, and the sunlight is AM1.5G. The sphere is far smaller than the wavelength, and a value for a range is a mean over photon energy.", "r²SCAN misplaces the f levels of La, so the transitions from or to them are unreliable.", "The lowest plasmon is taken as the first energy at which ε₁ rises through zero with an ε₂ under 2, or under 5 if that zero is sharp. The strongest peak of energy loss can lie far higher. Over 8 eV ε₁ often grazes zero, so the plasmon can be many eV wide, and another zero could have counted. Its energy hasn't been tested against measurement."], "caution": "The crystal's structure or ground state is in some doubt; see the notes after the results.", "structure": {"cell": {"a": 4.66, "b": 10.826, "c": 7.846}, "sites": [["La", "4c", 0, 0.0638, 0.25], ["Mg", "8f", 0, 0.3533, 0.0558], ["Zn", "4c", 0, 0.7745, 0.25]], "relaxed_in": "r²SCAN", "starting_structure": "a calculated one from the Alexandria database"}, "values": {"unscreened_plasma_energy_of_free_electrons_eV": 3.43, "least_unscreened_plasma_energy_over_polarisations_eV": 2.87, "polarisation_of_plasmon_and_onset": "along a", "lowest_plasmon_eV": 11.19, "interband_onset_eV": null, "reflectance_percent": {"450 nm": 73, "550 nm": 72, "633 nm": 69, "650 nm": 68}, "permittivity_at_633_nm": {"ε1": -13, "ε2": 25}, "interband_ε2": {"0.5 eV": 46, "0.75 eV": 44, "1 eV": 44, "1.25 eV": 43, "1.5 eV": 40, "2 eV": 24, "3 eV": 4.6, "5 eV": 5.1}, "plasmonic_quality_−ε1/ε2_at_633_nm": 0.53, "colour_CIELAB": {"L*": 88, "a*": -3, "b*": 0, "C*": 3}, "sunlight_absorbed_by_an_opaque_piece_percent": 32, "daylight_through_a_10_nm_film_percent": 21, "width_of_hyperbolic_range_eV": 0.0, "absorption_of_a_small_sphere_in_water_um2_per_um3": {"400 to 700 nm": 20, "700 to 1350 nm": 3.6}, "mean_interband_ε2_from_800_to_2500_nm": 43}, "ground_state": {"method": "r²SCAN", "program": "dft", "energy_above_hull_meV_per_atom": 37, "magnetic_order": "none"}, "notes_on_the_results": {"notes": ["The free electrons' plasma energy is 3.43 eV (3.9 along a, 3.4 along b and 2.9 along c). The plasmon is given for light polarised along a, where the crystal conducts best. That polarisation's ε₁ first rises through zero at 3.21 eV, but with an ε₂ of 4.6 that is too damped to count as a plasmon. With such a loss a zero counts only if its width is under a fifth of its energy, and this one's width is 0.71 eV. The lowest zero that is sharp, or has little loss, is the plasmon at 11.19 eV.", "Up to 8 eV, the mean ε₂ of the transitions between bands has a local peak of 7.0 at 4.0 eV. For light polarised along a, the ε₂ of the transitions between bands is already over 1 at 0.3 eV, the lowest energy that is looked at, so no onset is given. A clear window, in which it stays under 1 just above the plasmon, is looked for only where the plasmon lies under 5 eV.", "At 633 nm, depending on the polarisation, it reflects 65% along a, 73% along b and 69% along c, a contrast of 8 points.", "The absorption of a small sphere of it in water has no strong, clear peak between 0.5 and 5 eV, but rises to 102 μm² per μm³ by 5 eV. The sphere's plasmon needs ε₁ near −3.5 and a small ε₂.", "From 0.46 eV to 1.50 eV, ε₁ is negative for one polarisation and positive for another, and that is the widest of several such stretches. But to count as hyperbolic it has to be larger in size than ε₂ in both, and no such range is 0.05 eV wide. Within that stretch it comes nearest at 0.62 eV, where ε is −20 + 40i along a, 3.5 + 66i along b and 18 + 38i along c.", "The remaining notes are on the crystal's structure and ground state.", "Another structure of this formula, one from Alexandria in space group F-43m, lies 5 meV per atom below the crystal."]}, "run_times": {"this_property": ["r²SCAN single point with independent-particle optics (8 atoms, 288 k-points, 144-point k-mesh for the optics, 124 bands, k·p interpolation between the k-points): 2.5 min on 4 vCPUs (Intel Xeon)."]}}